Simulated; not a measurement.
{"formula": "NiMnSe2", "space_group": "P-3m1", "property": "magnetic ordering temperature, exchange couplings and magnons", "method": {"name": "r²SCAN linear response, with a classical Monte Carlo", "program": "The DFT code and UppASD 6.0.2"}, "notes": ["The spins are turned slightly, with all the electrons free to relax, and the energy is mapped on E = −Σ J e·e over pairs of unit vectors, so a positive J favours parallel spins.", "In a ferrimagnet the Curie–Weiss temperature describes only the susceptibility far above the transition, and says little about the transition itself.", "The Curie–Weiss temperature is much rougher than an ordering temperature, and can have the wrong sign where couplings compete.", "A coupling's neighbours are the number of such pairs that an atom of its first site has, on average.", "The remaining notes are on the crystal's structure and ground state.", "r²SCAN's large moments can open a gap in a chalcogenide or pnictide of Fe, Co or Ni that is really a metal, as FeSe is, though a real gap may also be over twice as wide.", "r²SCAN can choose the wrong magnetic order, or give one to a crystal that really has none."], "caution": "Some of these results are doubtful; see the notes after them.", "structure": {"cell": {"a": 3.727, "c": 5.924}, "sites": [["Ni", "1a", 0, 0, 0], ["Mn", "1b", 0, 0, 0.5], ["Se", "2d", "1/3", "2/3", 0.2335]], "relaxed_in": "r²SCAN", "starting_structure": "a calculated one from the Alexandria database"}, "values": {"curie_temperature_K": 539, "mean_field_temperature_K": 639, "curie_weiss_temperature_K": -417, "model_keeps_the_order": true, "magnon_bandwidth_meV": 254, "spin_wave_stiffness_meV_Å2": 662, "exchange_stiffness_pJ_per_m": 11, "mean_spins_with_what_they_induce_μB": {"Ni": 1.56, "Mn": 4.56}, "chief_couplings": [{"pair": "Ni–Mn", "distance_Å": 2.96, "neighbours": 2, "spins": "opposed", "J_meV": -14.3}, {"pair": "Ni–Mn", "distance_Å": 4.76, "neighbours": 12, "spins": "opposed", "J_meV": -11.2}, {"pair": "Ni–Ni", "distance_Å": 3.73, "neighbours": 6, "spins": "parallel", "J_meV": 4.1}, {"pair": "Ni–Ni", "distance_Å": 7.45, "neighbours": 6, "spins": "parallel", "J_meV": -1.6}, {"pair": "Ni–Ni", "distance_Å": 8.76, "neighbours": 6, "spins": "parallel", "J_meV": -3.9}, {"pair": "Ni–Ni", "distance_Å": 8.76, "neighbours": 6, "spins": "parallel", "J_meV": 0.1}, {"pair": "Mn–Mn", "distance_Å": 3.73, "neighbours": 6, "spins": "parallel", "J_meV": -2.4}]}, "ground_state": {"method": "r²SCAN", "program": "dft", "energy_above_hull_meV_per_atom": 12, "magnetic_order": "ferrimagnetic"}, "notes_on_the_results": {"notes": ["In this calculation it is an insulator, with a gap of 0.37 eV. That is judged on a k-mesh, between whose points so narrow a gap may close.", "All of one atom's couplings add up to: Ni +168, Mn +162 meV. In such a sum each counts as positive where it favours this order. The model fades them out between 7 and 14 Å, and each sum is of the faded ones, though the chief couplings are given whole. In the model, parallel spins lie 168 meV per spin above this order, with the structure held.", "In the model this order is stable against every small turn, so no spiral, canting or other order lies lower.", "The magnons are from linear spin-wave theory without anisotropy. Their stiffness is the geometric mean of three principal values that run from 560 to 940 meV Å².", "The response is on a k-mesh of 450 points, with a smearing of 0.05 eV.", "With the same couplings, quantum spins that all had one S would have mean-field and Curie–Weiss temperatures (S + 1)/S times as large as these classical ones. But the model's moments differ in size, and if the real spins do too, no such factor holds.", "For Cr, Mn, Fe and Ni, r²SCAN's couplings are usually too strong (judging by Alaei et al., arXiv:2504.15764). Classical spins order too low, which partly hides that in the temperature."]}, "run_times": {"this_property": ["r²SCAN single point (4 atoms, 243 k-points, spin-polarised, light settings): 6 s on 4 vCPUs (AMD EPYC).", "r²SCAN single point with exchange couplings (4 atoms, 450 k-points, spin-polarised): 93 s on 4 vCPUs (Intel Xeon).", "UppASD, classical Heisenberg Monte Carlo temperature scan with the model's ground state and spin waves (2 spins and 338 couplings per cell, supercells of some thousands of spins): 3.2 min on 2 vCPUs (AMD EPYC).", "Together these used 13 vCPU-minutes."]}}